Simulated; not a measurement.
{"formula": "ErPdAl", "space_group": "P-62m", "property": "phonon-limited electrical resistivity", "method": {"name": "Harmonic phonons and their coupling to the electrons by linear response in r²SCAN, without spin–orbit coupling, and then the Boltzmann equation, whose result our own script scales to the converged plasma energy", "program": "our DFT code", "known_error": "In our tests it gave 0.35 to 1.6 times the measured resistivities of 37 compounds, and typically 0.85 times, but no crystal in those tests has 4f moments."}, "notes": ["The mesh of phonons stands for a supercell 12 Å wide. The electrons' smearing of 0.4 eV, with which the phonons were calculated, can hide a weak charge-density wave. For the sums over the Fermi surface, the phonons and their coupling were interpolated onto a much denser mesh.", "The resistivity that is given without an axis is the inverse of the conductivity's mean over directions, the mean free path is a mean too, and the plasma energy a root mean square.", "The 4f moments of Er, which would scatter the carriers too, are left out.", "In our tests on 20 superconductors, λ in r²SCAN was typically 1.5 times the value inferred from experiment.", "The remaining notes are on the crystal's structure and ground state.", "A real form can lie above another if it is made at high pressure or temperature. DFT can also misrank two forms, as r²SCAN puts rutile above anatase, and hcp Co above bcc.", "Er is calculated as trivalent, with its 4f electrons held in the core, so their moment and levels are left out. Its PAW file is pslibrary's, regenerated with an added f projector that was set by agreement with VASP."], "caution": "Some of these results are doubtful; see the notes after them.", "structure": {"cell": {"a": 7.16, "c": 3.915}, "sites": [["Er", "3f", 0.4159, 0, 0], ["Pd", "1a", 0, 0, 0], ["Pd", "2d", "1/3", "2/3", 0.5], ["Al", "3g", 0.7601, 0, 0.5]], "relaxed_in": "r²SCAN", "starting_structure": "a calculated one from the Materials Project"}, "values": {"resistivity_300K_microohm_cm": 30, "resistivity_by_axis_300K_microohm_cm": {"a": 43, "c": 19}, "resistivity_rise_300K_percent_per_K": 0.35, "resistivity_77K_microohm_cm": 5.8, "resistivity_of_8nm_wire_along_best_of_three_axes_300K_microohm_cm": 23, "current_weighted_mean_free_path_300K_nm": 4.6, "drude_lifetime_300K_fs": 7.9, "electronic_thermal_conductivity_by_wiedemann_franz_300K_W_per_m_K": 24, "plasma_energy_eV": 4.5, "plasma_energy_by_axis_eV": {"a": 3.8, "c": 5.7}, "root_mean_square_fermi_speed_1e6_m_per_s": 0.5, "states_of_both_spins_at_fermi_level_per_eV_per_atom": 0.6, "electron_phonon_coupling_lambda": 0.48, "transport_electron_phonon_coupling": 0.55, "phonon_energy_below_which_half_of_the_transport_coupling_lies_meV": 11, "phonon_energy_below_which_half_of_the_resistivity_at_77K_lies_meV": 10}, "ground_state": {"method": "r²SCAN", "program": "our DFT code", "energy_above_hull_meV_per_atom": 13, "magnetic_order_without_4f_moments": "none"}, "notes_on_the_results": {"notes": ["In μΩ cm, the resistivity is 1207 times the transport coupling, λ_tr, over the square of the plasma energy in eV, times 0.97 for how fully 300 K excites the phonons, and times 0.97 for the rest: the current favours the states that scatter least, and the bands change within kT of the Fermi level. The rise with temperature and the value at 77 K are by Ziman's formula, which at 77 K lay 10 to 80% above the full Boltzmann equation in our tests.", "The wire is a square one along c, the best of three directions at right angles, whose walls scatter every electron diffusely. Wires in other directions may differ: in our two tests on cubic metals, they gave up to 7% more in NiAl, and about twice as much in ReO₃.", "The mean free path isn't scaled to the converged plasma energy, and its convergence with the mesh for the Fermi surface wasn't checked. With an eighth of the points on the mesh for the Fermi surface, the resistivity comes out within 1%, and the wire's differs by 1%. The full mesh's density of states is within 3% of the converged one. The phonons' own mesh wasn't refined. At q = (0, 0, 0.5) and q = (0.5, 0, 0.5) in the reciprocal axes of the cell that is given, where a distortion would double the primitive cell, the phonons are merely interpolated, so an instability there could be missed.", "The remaining notes are on the crystal's structure and ground state.", "The crystal lies 13 meV per atom above another structure of this formula, one from the Materials Project in space group Pnma."]}, "run_times": {"this_property": ["Our DFT code, r²SCAN single point, 2 runs (9 atoms): 14 s (96 k-points) and 33 s (637 k-points) on 4 vCPUs (Intel Xeon).", "Our DFT code, r²SCAN relaxation (9 atoms, 270 k-points, 9 steps): 60 s on 4 vCPUs (Intel Xeon).", "Our DFT code, r²SCAN relaxation (9 atoms, 637 k-points, 5 steps): 21 s on 16 vCPUs (Intel Xeon).", "Our DFT code, r²SCAN DFPT electron–phonon coupling with its ground state, Boltzmann resistivity and Eliashberg equations (9 atoms, 324 k-points, 12-point q-mesh, 6,144-point fine k- and q-mesh): 10 min on 60 vCPUs (Intel Xeon).", "Together these used 11 vCPU-hours."]}}